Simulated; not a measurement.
{"step": "IrCp(CO)2* → IrCp(CO)* + CO*", "abbreviations": {"Cp": "cyclopentadienyl, C5H5"}, "face": "Ir(111)", "about": "Part of a network of reactions for the thermal atomic layer deposition of Ir on itself. The slab was cut from the crystal at rev-vdW-DF2's lattice (a = 3.859 Å), and is 11.1 Å thick, with its lowest 67% of atoms held. In rev-vdW-DF2's tests of this slab with Cl, CO and an adatom, a finer k-mesh than the energies' moved an energy of adsorption by up to 0.02 eV (1.0%), a wider cell (where the site was the same) by 0.05 eV (2.3%), and more held layers by 0.06 eV (2.9%), where the percentages are of those energies' mean size.", "method": "Plane-wave PAW DFT in our DFT code. rev-vdW-DF2 made the structures and vibrations, from starts that learned potentials proposed, and r²SCAN+rVV10, optB88-vdW and RPBE are single points on those structures. optB88-vdW is close kin to rev-vdW-DF2, so their agreement shows little, and RPBE has no dispersion, so it binds large fragments too weakly. A star marks what is adsorbed. Each fragment is alone in its cell on a clean face, where a film that grows is crowded and rough. Energies are electronic, with no zero-point energy unless they say so. The slab is Ir150, with its lowest 100 atoms held, in a cell of 1.61 nm² by 30 Å, with a dipole correction. Its k-mesh is 2×2 shifted for structures and 3×3 shifted for energies, which are extrapolated from a Gaussian smearing of 0.2 eV. Each energy had a search for lower electronic states. rev-vdW-DF2's also tested for a magnet, and the other methods have spin only where it found one. Wavenumbers are with the slab held still, so by the reduced mass the stretch of a bond to one of its atoms is too low, by up to about half where that atom is much the lighter. Reactants and products are each at their lowest found, and apart, from runs that aren't among those timed here. For a metal complex that any cycle doses, a whole silane, H2, O2, O3 and N2O, that is only among the forms in which it lands from the gas. Free molecules and solids were relaxed in rev-vdW-DF2 too, in cells and meshes of their own, and each method has one cutoff for them and the slab. Atoms count as bonded within 1.22 times the sum of their covalent radii plus 0.1 Å, and hollows of different stacking aren't told apart.", "search": "The learned potential PET-MAD began 18 scans and 40 guesses with the bonds half made, and refined the lowest, which it also tried at 24 other places. Another learned potential climbed from 32 copies of the lowest tops. DFT tried 4 of the lowest paths, and a lower one may exist. Moves between sites and conformers are taken to be faster than the step. One calculator jumped between all these structures, which is the likely cause of any warning on its trajectory's energy.", "known_errors": ["Against 15 barriers of small molecules on Ru, Rh, Ir and NiAl, derived from measurements (three are those of functionals that match molecular beams, one of them RPBE), the mean absolute error was 0.41 eV (46% of the mean size) in rev-vdW-DF2, 0.50 (55%) in r²SCAN+rVV10, 0.35 (39%) in optB88-vdW and 0.16 (18%) in RPBE. On average rev-vdW-DF2 put the 7 from the gas 0.56 eV (77%) too low, the 5 splittings on the surface 0.29 eV (31%) too low and the 3 recombinations 0.28 eV (22%) too high. In rev-vdW-DF2, 29 differences between them of over 0.2 eV (0.87 on average) were 58% off, and 86% had the right sign. So rev-vdW-DF2 missed our pass mark (0.2 eV and 25%, with differences under 50% off and 85% right in sign). RPBE met it. Trends between faces are barely tested. No measured case had a halogen, a precursor or a large ligand, or was on Mo or a silicide.", "In all 26 whole reactions that were checked against tabulated enthalpies (of metal halides, carbonyls and RuO₄), all four methods put the way from the gaseous precursor to the film too far uphill, by a mean 1.6 to 1.9 eV a molecule (47% to 57% of the mean size). Their spread doesn't show this error, and how it's shared among the steps is unknown.", "A random 162 steps were searched again on PET-MAD alone, about three times as hard and from another seed. In rev-vdW-DF2 its top was over 0.1 eV lower (about 14% of a typical barrier) in 24, and that much higher in 11. Only 10 of the lower ones were converged saddles that lead to the products, and those were at most 0.5 eV lower.", "As a test of the program alone, VASP made r²SCAN+rVV10 single points on the same structures for 1099 steps of smaller fragments without spin. Its barriers differed from our DFT code's by a mean 0.004 eV (0.6% of their mean size), and by at most 0.03."], "outcome": "The top is a saddle that was converged on DFT's forces, with a negative curvature along its mode. DFT relaxations from its two sides gave the structures before and after it. Those could stop at 0.05 eV/Å, so either may be a shelf and no true minimum.", "top_above_the_reactants_eV": {"rev-vdW-DF2": 0.32, "r²SCAN+rVV10": 0.3, "optB88-vdW": 0.27, "RPBE": -0.06, "range": "0.38 eV, 160% of their mean size (0.05 eV without RPBE)"}, "top_above_the_free_molecule_eV": {"rev-vdW-DF2": -3.23, "r²SCAN+rVV10": -3.79, "optB88-vdW": -3.18, "RPBE": -1.43, "range": "2.36 eV, 81% of their mean size (0.61 eV without RPBE)", "signs": "agree"}, "reaction_energy_eV": {"rev-vdW-DF2": -0.35, "r²SCAN+rVV10": -0.42, "optB88-vdW": -0.41, "RPBE": -0.88, "range": "0.53 eV, 103% of their mean size (0.07 eV without RPBE)", "signs": "agree"}, "rates": {"about": "By transition-state theory, at kT/h over the highest in free energy of the top and the two sides, with no tunnelling, diffusion or count of equivalent paths. Where two fragments meet, a constant is per site, and is to be multiplied by both coverages. The adsorbate's atoms vibrate harmonically on a rigid slab, with imaginary modes and those under 50 cm⁻¹ raised to that, which understates the entropy of what is loosely bound.", "°C": [200, 300, 400], "forward": {"rev-vdW-DF2_zero_point_change_to_the_top_eV": 0.04, "rev-vdW-DF2_prefactor_over_the_top_at_300_°C_per_s": "2.1e+13", "log10_rate_constant_per_s": {"rev-vdW-DF2": [9.5, 10.2, 10.7], "r²SCAN+rVV10": [9.7, 10.4, 10.9], "optB88-vdW": [10.1, 10.7, 11.1], "RPBE": [13.0, 13.1, 13.1], "range": [3.5, 2.9, 2.4], "range_without_RPBE": [0.6, 0.5, 0.4]}}, "backward": {"rev-vdW-DF2_zero_point_change_to_the_top_eV": -0.01, "rev-vdW-DF2_prefactor_over_the_top_at_300_°C_per_s": "7.5e+11", "log10_rate_constant_per_s": {"rev-vdW-DF2": [4.8, 6.0, 6.9], "r²SCAN+rVV10": [4.3, 5.6, 6.5], "optB88-vdW": [4.8, 6.0, 6.9], "RPBE": [2.7, 4.3, 5.4], "range": [2.1, 1.7, 1.5], "range_without_RPBE": [0.5, 0.4, 0.4]}}, "from_the_gas": {"about": "Of an ideal gas that is trapped at every collision, and then either leaves or takes this step, on 15 sites a nm².", "collisions_per_site_and_s_at_10_Pa": [4600.0, 4100.0, 3800.0], "log10_chance_per_collision": {"rev-vdW-DF2": [0.0, 0.0, 0.0], "r²SCAN+rVV10": [0.0, 0.0, 0.0], "optB88-vdW": [0.0, 0.0, 0.0], "RPBE": [0.0, 0.0, 0.0], "range": [0.0, 0.0, 0.0], "range_without_RPBE": [0.0, 0.0, 0.0]}}}, "in_rev-vdW-DF2": {"apart": {"IrCp(CO)2*": "Ir to 3 Ir; C to 1 Ir (×5)", "IrCp(CO)*": "Ir to 3 Ir; C to 1 Ir", "CO*": "C to 1 Ir"}, "along_the_path": {"before": {"eV_against_the_top_on_the_structures_mesh": -0.02, "parting_Ir1–C14_Å": 2.14, "bonded": "Ir to 3 Ir; C to 1 Ir (×2)"}, "top": {"eV_against_the_top_on_the_structures_mesh": 0.0, "parting_Ir1–C14_Å": 2.41, "bonded": "Ir to 3 Ir; C to 1 Ir (×2)"}, "after": {"eV_against_the_top_on_the_structures_mesh": -0.68, "parting_Ir1–C14_Å": 3.62, "bonded": "Ir to 3 Ir; C to 1 Ir (×2)"}}, "at_the_top": {"bonds_to_the_slab_Å": {"Ir1–Ir(s)": [2.58, 2.72, 2.82], "C12–Ir(s)": [1.96], "C14–Ir(s)": [1.88]}, "own_bonds_Å": {"Ir1–C2": 2.25, "Ir1–C4": 2.22, "C2–C4": 1.43, "Ir1–C6": 2.23, "C4–C6": 1.44, "Ir1–C8": 2.26, "C6–C8": 1.44, "Ir1–C10": 2.24, "C2–C10": 1.44, "C8–C10": 1.43, "Ir1–C12": 2.08, "C12–O13": 1.19, "Ir1–C14": 2.41, "C14–O15": 1.17}, "bader_charge_e": 0.06, "bader_charges_e": {"Ir1": 0.43, "C2": -0.07, "C4": -0.07, "C6": -0.08, "C8": -0.07, "C10": -0.07, "C12": 0.81, "O13": -1.1, "C14": 0.88, "O15": -1.11}, "work_function_eV": {"clean": 5.75, "with_it": 4.83}, "d_band_centre_of_the_bonded_atoms_when_clean_eV": -2.13, "largest_move_of_a_slab_atom_Å": 0.3, "wavenumbers_cm-1": "79i 42 53 62 67 81 107 130 151 233 298 302 311 338 408 439 460 496 524 550 556 803 807 820 823 862 913 918 986 993 1041 1043 1100 1241 1326 1329 1393 1403 1781 1881 3127 3136 3149 3152 3166", "structure_Å": "Ir1 0.00 0.00 2.29; C2 0.22 0.10 4.53; H3 0.39 1.04 5.04; C4 -1.05 -0.46 4.19; H5 -2.02 -0.02 4.40; C6 -0.83 -1.69 3.47; H7 -1.60 -2.35 3.06; C8 0.58 -1.89 3.38; H9 1.08 -2.72 2.88; C10 1.23 -0.77 3.99; H11 2.30 -0.61 4.05; C12 -1.28 1.64 2.14; O13 -1.74 2.35 2.97; C14 1.81 1.59 2.12; O15 2.25 2.05 3.10; Ir(s) 0.16 -1.19 0.00; Ir(s) -1.27 1.24 0.22; Ir(s) 1.58 1.22 0.29"}}, "notes": ["Whatever has over nine atoms other than H is in a wider cell than the rest. Each energy is taken against its own cell's clean slab.", "In RPBE the top lies below the reactants or the products, so the barrier is only the rise to the higher of those."], "doubts": ["Some of these results are doubtful; see the notes after them."], "notes_on_the_results": {"doubts": ["IrCp(CO)2* has a ring that lies on the slab, and holds its Ir by only one carbon, so it's well on the way to splitting."]}, "run_times": ["a search for a fragment's poses with the learned potential PET-MAD (165 atoms): 2,507 s on 16 vCPUs (AMD EPYC).", "a search for a step's saddles with the learned potential PET-MAD (165 atoms): 3,074 s on 16 vCPUs (AMD EPYC).", "rev-vdW-DF2 search for a saddle and its ends in our DFT code, with the learned potential PET-MAD choosing the steps, 2 runs (165 atoms): 2,590 to 3,951 s each on 16 vCPUs (AMD EPYC).", "rev-vdW-DF2 relaxation of a slab in our DFT code (150 atoms): 177 s on 16 vCPUs (AMD EPYC).", "a run of our DFT code that needed more memory, 2 runs (150 to 165 atoms): 260 to 370 s each on 16 vCPUs (AMD EPYC).", "rev-vdW-DF2 single point on a slab in our DFT code, with a search for lower electronic states, 2 runs (150 to 165 atoms): 962 to 1,182 s each on 32 vCPUs (AMD EPYC).", "r²SCAN+rVV10 single point on a slab in our DFT code, with a search for lower electronic states, 2 runs (150 to 165 atoms): 475 to 945 s each on 16 vCPUs (AMD EPYC).", "optB88-vdW single point on a slab in our DFT code, with a search for lower electronic states, 2 runs (150 to 165 atoms): 189 to 434 s each on 16 vCPUs (AMD EPYC).", "RPBE single point on a slab in our DFT code, with a search for lower electronic states, 2 runs (150 to 165 atoms): 123 to 299 s each on 16 vCPUs (AMD EPYC).", "rev-vdW-DF2 single point on a slab in our DFT code, with a search for lower electronic states (150 atoms): 111 s on 16 vCPUs (AMD EPYC).", "searches for saddles and their ends with a learned potential, and not DFT (165 atoms): 33 s on one shared H100.", "rev-vdW-DF2 force constants of an adsorbate by finite differences in our DFT code, 3 runs (165 atoms): 2,574 to 2,942 s each on 16 vCPUs (AMD EPYC)."]}